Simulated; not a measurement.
{"formula": "Rb2ZrW3O12", "space_group": "R-3m", "property": "Bader charges", "method": {"name": "r²SCAN, with Bader's analysis of the density", "program": "our DFT code", "known_error": "In our tests on over 100 crystals, our DFT code's and VASP's mean charges of an element differed by 0.01 e in the median, and by about 0.3 e at most, in perchlorates, where our DFT code's match a calculation with all the electrons."}, "notes": ["A Bader charge is not an oxidation state: in a salt it's usually smaller, and in an alloy it also counts how the atoms share the space.", "Our own script averages the atoms' charges, and gives any maximum of the density on a bond between two like atoms of a non-metal or metalloid to those atoms.", "The values leave out spin–orbit coupling.", "The remaining notes are on the crystal's structure and ground state.", "The gap in r²SCAN is typically 20 to 30% too narrow, by our tests.", "With spin–orbit coupling a gap in r²SCAN is usually too narrow, so it needn't be nearer the real one than the gap without."], "caution": "The crystal's structure or ground state is in some doubt; see the notes after the results.", "values": {"mean_charges_e": {"Rb": 0.93, "Zr": 2.72, "W": 3.2, "O": -1.18}, "mean_basin_volumes_Å3": {"Rb": 30.2, "Zr": 10.0, "W": 8.5, "O": 15.4}}, "structure": {"cell": {"a": 7.311, "c": 18.292}, "sites": [["Rb", "6c", 0, 0, 0.3689], ["Zr", "3a", 0, 0, 0], ["W", "9d", 0.5, 0, 0.5], ["O", "18h", 0.1229, 0.8771, 0.1835], ["O", "18h", 0.1334, 0.8666, 0.9334]], "relaxed_in": "r²SCAN", "starting_structure": "a calculated one from the Alexandria database"}, "ground_state": {"method": "r²SCAN", "program": "our DFT code", "energy_above_hull_meV_per_atom": 20, "magnetic_order": "none"}, "notes_on_the_results": {"notes": ["The remaining notes are on the crystal's structure and ground state.", "Another structure of this formula, one built by analogy with a form of Rb₂MnW₃O₁₂, in space group C2, lies 19 meV per atom below the crystal."]}, "run_times": {"this_property": ["Our DFT code, r²SCAN single point with Bader charges (18 atoms, 5×5×5 k-mesh): 40 s on 4 vCPUs (Intel Xeon)."]}}